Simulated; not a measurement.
{"formula": "Mn2Rh3Zn", "space_group": "Cmmm", "property": "plasma frequency and Fermi velocity", "method": {"name": "r²SCAN", "program": "The DFT code and BoltzTraP2 26.3.1", "known_error": "In our tests on 28 metals, its plasma frequencies missed the measured ones by 13% in the median and were mostly too high, most of all in the magnets Fe and FeSn, at 1.7 and 2.6 times the measured."}, "notes": ["BoltzTraP2 interpolated the bands from 2106 irreducible k-points. The sums over the Fermi surface are at 300 K, without spin–orbit coupling. The plasma frequency is Drude's, unscreened. All electrons are taken to have one mean free path λ, which isn't calculated. Correlations that make electrons heavier are left out.", "These are the figures of the magnetic order that is given, and can change much with that order.", "The remaining notes are on the crystal's structure and ground state.", "r²SCAN can give a metal moments that are too large, or that the real one lacks, and can choose the wrong order.", "r²SCAN's large moments on Mn made several metals' volumes over 5% too large in our tests."], "caution": "The crystal's structure or ground state is in some doubt; see the notes after the results.", "structure": {"cell": {"a": 4.281, "b": 12.834, "c": 5.98}, "sites": [["Mn", "2a", 0, 0, 0], ["Mn", "2d", 0, 0, 0.5], ["Mn", "4i", 0, 0.3337, 0], ["Rh", "4l", 0, 0.5, 0.2505], ["Rh", "8n", 0, 0.1674, 0.252], ["Zn", "4j", 0, 0.3346, 0.5]], "relaxed_in": "r²SCAN", "starting_structure": "a calculated one from the Alexandria database"}, "values": {"plasma_frequency_eV": 2.34, "rms_fermi_velocity_1e5_m_per_s": 2.15, "resistivity_times_mean_free_path_1e-16_ohm_m2": 22.0, "lowest_plasma_frequency_eV": 1.98, "highest_plasma_frequency_eV": 2.76, "resistivity_times_mean_free_path_along_best_axis_1e-16_ohm_m2": 16.3, "resistivity_times_mean_free_path_along_worst_axis_1e-16_ohm_m2": 29.5}, "ground_state": {"method": "r²SCAN", "program": "dft", "energy_above_hull_meV_per_atom": 5, "magnetic_order": "antiferromagnetic"}, "notes_on_the_results": {"notes": ["The plasma frequency is 2.76 eV along a, 2.23 along c and 1.98 along b, with a root mean square of 2.34. On their own k-mesh, these sums have 0.62 states per eV and atom at the Fermi level.", "The resistivity times λ is 16.3 × 10⁻¹⁶ Ω m² along a, 24.4 along c and 29.5 along b, with a harmonic mean of 22.0.", "The remaining notes are on the crystal's structure and ground state.", "In its magnetic order, a distortion shifts atoms by up to 0.01 Å, which is averaged out in the structure that is given."]}, "run_times": {"this_property": ["r²SCAN single point with band energies, 24 runs (24 atoms, 288 k-points, spin-polarised): from 85 s (bands at 44 k-points) to 8.1 min (bands at 234 k-points) on 16 vCPUs, summing to 94 min.", "BoltzTraP2, band interpolation and Boltzmann transport, 5 runs (24 atoms): from 3 s (26 bands, 44 irreducible k-points) to 30 s (28 bands, 2,106 irreducible k-points) on 4 vCPUs (AMD EPYC), summing to 48 s.", "Together these used 25 vCPU-hours."]}}